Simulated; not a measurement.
{"formula": "C10H6Cl6CuN2", "space_group": "C2/c", "property": "relaxed structure and formation energy", "method": {"name": "r²SCAN+rVV10", "program": "dft", "known_error": "On molecular and organic crystals with hydrogen in our tests, none with a Hubbard U, it put 14 formation energies 0.1 eV per atom below their measured enthalpies, and made volumes 5% too small, on average. Its competing phases and elements may have used any of our builds. Put on one zero, their energies agreed within 0.13 meV per atom in nine of ten, but about one magnetic run in fifty ended in another state."}, "notes": ["The hull is built from a list of measured and predicted phases of these elements, in the same method. Most of those were relaxed by a learned potential and then loosely by DFT, which in a few left the potential's cell as it was.", "In our tests the cohesive energies of 22 transition metals missed by 0.4 eV per atom on average, and a compound carries its elements' errors in proportion.", "The formation energy leaves out zero-point energy, which matters with so much hydrogen.", "The cohesive energy is relative to free atoms, and not to free molecules.", "An organic compound can lie far above the hull and still keep, since its bonds change only over high barriers.", "The groups are judged by their atoms' distances, and leave out bonds to metals.", "A label such as C1 counts that element's sites, in the structure's order.", "The formation energy is relative to fcc Cu, graphite, N₂ molecules, H₂ molecules and Cl₂ molecules.", "Our list of phases has no other structure of this formula, so none was compared.", "r²SCAN binds monovalent Cu in halides too weakly against divalent Cu and the metal, by 0.3 to 0.5 eV for each Cu atom in our tests against measurement. So it makes the real CuCl, CuBr and CuI unstable, and halides with less Cu too stable.", "Its gap is called direct or indirect in the zone of the magnetic cell, which is twice as large as the crystal's primitive cell and folds its bands.", "Without a U, the gap in r²SCAN+rVV10 of a compound with moments on an open d shell can be several times too narrow.", "r²SCAN+rVV10 can choose the wrong magnetic order, or give one to a crystal that really has none."], "values": {"formation_energy_eV_per_atom": -0.157, "energy_above_hull_meV_per_atom": 234, "cohesive_energy_eV_per_atom": 4.67, "band_gap_eV": 1.39, "gap_is_direct": false, "least_direct_gap_eV": 1.42, "density_g_per_cm3": 2.01, "volume_Å3_per_atom": 14.25, "magnetic_order": "antiferromagnetic", "kind_of_order_is_decided_in_this_method": true, "net_moment_μB_per_formula_unit": 0.0, "covalent_groups_of_non_metals_per_formula_unit": {"C5H3Cl2N": 2}, "dimensions_of_bonding": 0, "is_polar": false, "nearest_neighbours_Å": {"C–H": 1.08, "C–N": 1.34, "C–C": 1.38, "C–Cl": 1.72, "Cu–N": 1.99, "Cu–Cl": 2.23}, "neighbours": {"Cu": "2 N at 1.99 Å (160° apart) and 2 Cl at 2.23 Å [CuN₂Cl₂, with angles of 92, 94, 141 and 160°]", "C1 and C3": "1 H at 1.08 Å and 2 C at 1.38 to 1.39 Å (C–C–C 118°)", "C2": "1 N at 1.34 Å, 1 C at 1.39 Å (N–C–C 123°) and 1 Cl at 1.72 Å", "C4": "2 C at 1.38 and 1.39 Å (120° apart) and 1 Cl at 1.73 Å", "C5": "1 H at 1.08 Å, 1 N at 1.34 Å and 1 C at 1.38 Å (N–C–C 121°)", "N": "2 C at 1.34 Å (119° apart) and 1 Cu at 1.99 Å", "H1, H2 and H3": "1 C at 1.08 Å", "Cl1 and Cl2": "1 C at 1.72 to 1.73 Å", "Cl3": "1 Cu at 2.23 Å"}, "lowest_mixture_of_other_formulas": [{"formula": "C", "share_of_atoms": 0.367}, {"formula": "NH4Cl", "space_group": "P-43m", "share_of_atoms": 0.36, "formation_energy_eV_per_atom": -0.706, "structure_is_from": "the Materials Project"}, {"formula": "C2Cl6", "space_group": "Pnma", "share_of_atoms": 0.133, "formation_energy_eV_per_atom": -0.301, "structure_is_from": "the Materials Project"}, {"formula": "CuCl2", "space_group": "C2/m", "share_of_atoms": 0.12, "formation_energy_eV_per_atom": -0.804, "structure_is_from": "the Materials Project"}, {"formula": "N2", "space_group": "P4_2/mnm", "share_of_atoms": 0.02, "formation_energy_eV_per_atom": -0.047, "structure_is_from": "the Materials Project"}], "energy_above_that_mixture_meV_per_atom": 234}, "structure": {"cell": {"a": 7.9, "b": 12.452, "c": 14.493, "beta": 92.27}, "sites": [["Cu", "4e", 0, 0.2015, 0.25], ["C", "8f", 0.0008, 0.2504, 0.5755], ["C", "8f", 0.0562, 0.3144, 0.0774], ["C", "8f", 0.0662, 0.3289, 0.9829], ["C", "8f", 0.0778, 0.162, 0.5367], ["C", "8f", 0.0855, 0.1536, 0.4418], ["N", "8f", 0.0173, 0.2289, 0.3856], ["H", "8f", 0.0067, 0.2588, 0.8505], ["H", "8f", 0.1269, 0.3993, 0.9555], ["H", "8f", 0.1465, 0.0868, 0.4088], ["Cl", "8f", 0.1389, 0.4096, 0.1522], ["Cl", "8f", 0.1621, 0.0619, 0.6068], ["Cl", "8f", 0.235, 0.3591, 0.7572]], "relaxed_in": "r²SCAN+rVV10", "before_relaxation": {"source": "a measured one from the Crystallography Open Database", "space_group": "C2/c", "cell": {"a": 8.185, "b": 12.579, "c": 14.585, "beta": 91.22}, "sites": [["Cu", "4e", 0, 0.2003, 0.25], ["C", "8f", 0.0011, 0.2549, 0.5741], ["C", "8f", 0.056, 0.3149, 0.0766], ["C", "8f", 0.0644, 0.3308, 0.9832], ["C", "8f", 0.0736, 0.1671, 0.5361], ["C", "8f", 0.0788, 0.1568, 0.4424], ["N", "8f", 0.0135, 0.2298, 0.3857], ["H", "8f", 0.0034, 0.2626, 0.8626], ["H", "8f", 0.1133, 0.3915, 0.9598], ["H", "8f", 0.1292, 0.0974, 0.4177], ["Cl", "8f", 0.1357, 0.409, 0.151], ["Cl", "8f", 0.1572, 0.0686, 0.6055], ["Cl", "8f", 0.2442, 0.3581, 0.7571]]}}, "measured": ["Measured at 298 K: a = 8.185 Å, b = 12.579 Å, c = 14.585 Å and β = 91.22° (Awwadi et al., New Journal of Chemistry, 2018; COD 7057226). The relaxed volume is 5.1% smaller. In the measured cell, the relaxed fractional coordinates put every atom but H within 0.10 Å of its measured place, and every H within 0.24 Å. A measured place of H is often rough, above all where it was found with X-rays, which hardly see H and put it too near the atom that it is bonded to."], "notes_on_the_results": {"notes": ["DFT reaches this structure both by itself and after a learned potential has taken the relaxation's first steps. No distortion of lower symmetry was looked for, except any that an order of spins or orbitals brings, so the crystal may be unstable against one.", "Its volume ends 5% smaller than in the measured structure from which it began. The calculation leaves out thermal and zero-point expansion.", "The strongest bonds, judged by their lengths, form separate CuC₁₀N₂H₆Cl₆ groups, and the shortest contact between those is H–Cl at 2.61 Å. Between atoms other than H it is Cl–Cl at 3.29 Å."]}, "run_times": {"relaxation_and_ground_state": ["The learned potential PET-MAD, first guess at the structure, which DFT may not use (50 atoms): 22 s on 4 vCPUs (AMD EPYC).", "r²SCAN+rVV10 single point, 15 runs (spin-polarised): from 9 s (50 atoms, 8 k-points, light settings) to 22 s (100 atoms, 9 k-points, light settings) on 16 vCPUs, summing to 4.0 min.", "r²SCAN+rVV10 single point (50 atoms, 8 k-points, light settings): 12 s on 4 vCPUs (Intel Xeon).", "r²SCAN+rVV10 relaxation, 5 runs (spin-polarised): from 32 s (50 atoms, 8 k-points, 9 steps) to 99 s (100 atoms, 40 k-points, 2 steps) on 16 vCPUs, summing to 4.8 min.", "r²SCAN+rVV10 single point with band energies, 2 runs (100 atoms, 40 k-points, spin-polarised): 2.2 min (bands at 45 k-points) and 2.6 min (bands at 46 k-points) on 16 vCPUs.", "Together these used 3.7 vCPU-hours."]}}